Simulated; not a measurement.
{"material": "amorphous SiO₂/largely crystalline HfO₂ with an oxide layer of 50% Ce and 50% Dy", "family": "dipole layers between amorphous silica and largely crystalline hafnia", "design": {"dopant": "Ce", "codopant": "Dy", "share": 50}, "added_cations_1e14_per_cm2": {"Ce": 3.63, "Dy": 3.63}, "method": "Learned potentials made this structure. NEP89 quenched the two films, and PET-MAD relaxed them, and then, with every mass set to 25 u, melted the middle of the stack at 5000 K, held it at 3200 K for 4.5 ps, cooled it to 1400 K in 9 ps and then to 100 K, and relaxed it. r²SCAN in our DFT code at 500 eV (PAW, Γ point, dipole correction) then relaxed it for up to 12 steps, towards 0.12 eV/Å. Atoms tagged 0 stayed where the potentials put them, and those tagged 2 moved as one body. The undoped stacks' and crystalline oxides' values were calculated beforehand in our DFT code, with the same PAW files. A threshold shift is the vacuum step of a blank, which is the same stack with a layer of HfO₂, less this stack's. The learned potential is poor for open 4f shells, so it melted Y in place of Dy, and only the DFT relaxation tells the two apart. There Dy is trivalent, with its 4f electrons held in the core, so their levels are left out of the gap.", "check_against_measurements": "This method missed its check: for six elements, differences between mean shifts were 0.32 V off, where 0.25 was allowed and predicting no change gives 0.44. That supports a large change's direction, and not its size. The other quantities are unchecked. No measured shift was compared for Ce. Measured with Dy alone, in other stacks: about −0.25 V from a 1 nm cap, of which an unknown share reached the interface (Van Elshocht et al., Journal of Vacuum Science and Technology B 27, 209, 2009).", "limits": "There is no silicon channel, gate metal or fixed charge, and the layer was put at the interface by hand. The potentials have no explicit long-range electrostatics. PET-MAD's energies favour large dipoles more than r²SCAN's do, so it probably exaggerates differences between layers. The slab's free faces can set its gap. The melt's height is fixed by an assumed volume for each oxide, which the added thickness mostly repeats.", "note": "This is one small glass. Its step scatters from glass to glass by 0.6 to 1.2 V, depending on the layer, so only the mean of many is a prediction. A state's shares are as our DFT code divides it among the atoms, and another division would give other shares.", "caution": "Some of these results are doubtful; see the notes after them.", "zero_of_the_shifts": "The blank only adds HfO₂ to HfO₂, which should shift nothing, yet its vacuum step lies 0.26 ± 0.05 V from that of the stack with no layer, for an unknown cause. So the zero of these shifts is unsure by about that much, and those from the blank were mostly more negative than the measured ones.", "threshold_shift_of_all_cells_V": {"mean": -0.493, "standard_error": 0.064, "cells": 121, "mean_from_the_stack_with_no_layer": -0.224}, "r2SCAN": {"vacuum_step_hafnia_less_silica_eV": -1.703, "slab_gap_eV": 1.802, "highest_filled_state_shares": {"Si": 0.0, "O": 0.92, "Hf": 0.03, "Ce": 0.03, "Dy": 0.02}, "lowest_empty_state_shares": {"Si": 0.0, "O": 0.04, "Hf": 0.0, "Ce": 0.96, "Dy": 0.0}, "threshold_shift_V": 0.224, "largest_force_left_eV_per_angstrom": 1.058, "dopants": {"Ce": {"effective_coordination_number": 4.98, "oxygen_bond_angstrom": 2.247, "share_of_its_oxygens_on_Si": 0.5, "share_of_its_oxygens_on_Hf": 0.28}, "Dy": {"effective_coordination_number": 5.73, "oxygen_bond_angstrom": 2.309, "share_of_its_oxygens_on_Si": 0.46, "share_of_its_oxygens_on_Hf": 0.38}}, "Si_O_Si_bridges": 43, "oxygens_on_one_Si": 11, "O_O_bonds": 0}, "structure_from_the_learned_potentials": {"cell_angstrom": [10.5, 10.5, 29.0], "elements": "Si O Si O O O O O O Si O O Si O O O Si O O O Si O O O Si O O O O O Si O Si Si Si Si Si Si O O O O O Si Si O O O Si O O Si O Si Si O O Si O Si O O O O Si O O O O O Si O O Hf O O O O O O O O Hf Hf O Hf O O Hf O O O O O O O O O Hf Hf Hf Hf Hf Hf Hf O Hf O O O O O Hf Hf Hf Hf O O O Hf O O O Hf O O O Hf O O O O O Hf Hf O O O O Hf O Hf O O O O O O Ce O O O O O O Dy O O Dy Ce O O Dy Ce Ce Dy", "tags": "0010100110000100011111110000010100001110001101101101011001100100011011102112212211121121212121122212121112211112112122112222112222121221121212211111111111111111111111", "positions_angstrom": [[4.132, 8.754, 5.783], [2.688, 8.373, 5.081], [9.924, 8.267, 12.952], [7.721, 10.191, 6.144], [9.324, 7.342, 14.151], [3.812, 10.216, 6.391], [1.936, 1.716, 5.901], [4.165, 3.21, 9.954], [3.717, 9.056, 12.017], [5.612, 3.394, 6.495], [0.353, 2.418, 7.991], [10.269, 0.332, 6.497], [8.254, 7.881, 8.318], [9.232, 2.888, 10.169], [8.756, 3.938, 7.753], [3.432, 5.638, 8.201], [9.342, 2.672, 8.584], [2.042, 2.24, 10.697], [2.806, 6.632, 11.917], [6.638, 2.741, 10.596], [3.896, 7.66, 11.256], [6.075, 5.203, 9.94], [7.581, 5.924, 12.018], [1.361, 6.316, 9.781], [0.407, 1.832, 6.453], [3.043, 1.366, 8.171], [9.001, 9.326, 8.301], [4.945, 4.82, 6.071], [0.233, 7.231, 5.402], [1.607, 7.512, 15.549], [9.237, 6.753, 5.841], [3.495, 7.838, 9.69], [8.638, 3.799, 6.126], [2.546, 6.866, 8.826], [3.883, 5.871, 6.646], [1.753, 7.31, 5.928], [1.356, 6.123, 11.391], [7.628, 10.24, 12.541], [4.14, 0.62, 10.463], [9.83, 2.774, 5.626], [2.514, 5.866, 5.751], [5.71, 3.415, 8.099], [5.228, 3.044, 14.576], [2.032, 3.207, 12.032], [7.04, 8.724, 5.925], [7.619, 5.135, 14.685], [3.406, 3.889, 12.608], [8.46, 1.379, 8.107], [5.681, 3.665, 9.665], [8.291, 0.953, 11.69], [4.424, 7.41, 6.671], [1.017, 6.008, 15.586], [5.634, 8.903, 5.121], [6.776, 6.447, 10.741], [8.102, 2.496, 11.301], [9.16, 6.843, 7.464], [8.917, 5.226, 5.413], [3.322, 1.83, 9.75], [7.749, 7.31, 9.749], [3.354, 1.25, 6.602], [6.888, 8.104, 7.446], [1.008, 4.536, 11.675], [7.098, 3.296, 5.83], [4.581, 2.198, 6.091], [8.854, 0.055, 7.257], [1.543, 2.373, 13.35], [6.143, 10.039, 11.885], [1.863, 7.658, 7.548], [1.017, 5.148, 14.211], [5.438, 7.18, 11.37], [4.568, 10.452, 11.89], [8.114, 7.74, 5.178], [9.098, 1.489, 23.865], [6.686, 1.592, 18.494], [7.962, 5.016, 20.307], [6.289, 1.486, 23.915], [9.099, 4.991, 23.862], [10.471, 4.84, 20.001], [1.359, 3.238, 22.103], [3.854, 8.487, 23.866], [8.176, 6.535, 18.255], [0.566, 6.688, 18.449], [1.452, 8.506, 18.686], [10.393, 10.236, 23.491], [2.786, 1.48, 20.317], [4.002, 3.168, 19.742], [3.849, 1.494, 23.861], [2.706, 5.023, 20.031], [7.727, 1.488, 22.392], [7.959, 8.469, 20.147], [3.89, 6.737, 21.906], [5.245, 1.504, 19.96], [9.105, 8.49, 23.865], [5.207, 5.058, 20.086], [5.667, 6.729, 18.048], [3.846, 4.991, 23.866], [6.288, 4.987, 23.916], [3.884, 3.245, 21.906], [6.663, 4.951, 18.756], [5.143, 6.738, 23.492], [6.693, 8.624, 18.516], [2.478, 4.989, 22.39], [9.374, 3.128, 19.738], [9.49, 6.654, 19.826], [4.154, 6.824, 19.737], [6.609, 3.238, 22.102], [10.396, 6.738, 23.487], [0.034, 1.374, 19.687], [8.016, 10.353, 18.313], [8.001, 1.492, 20.242], [0.009, 8.462, 20.166], [9.135, 3.237, 21.908], [1.387, 4.729, 18.456], [1.222, 1.348, 17.962], [7.726, 4.988, 22.391], [4.042, 10.329, 19.753], [9.138, 10.236, 21.908], [1.04, 4.989, 23.913], [7.415, 8.643, 16.465], [9.38, 10.177, 19.796], [1.039, 1.487, 23.919], [6.296, 8.49, 23.917], [6.613, 10.237, 22.1], [5.139, 3.238, 23.489], [6.97, 1.356, 16.474], [5.458, 10.238, 18.156], [6.614, 6.739, 22.105], [5.146, 10.236, 23.49], [1.362, 10.238, 22.103], [3.889, 10.235, 21.909], [0.137, 3.201, 18.019], [9.139, 6.74, 21.905], [4.545, 5.736, 14.674], [2.482, 8.489, 22.392], [2.475, 1.489, 22.392], [5.237, 8.508, 19.976], [2.628, 3.001, 18.238], [1.365, 6.74, 22.098], [0.498, 0.87, 16.054], [10.389, 3.237, 23.492], [2.129, 5.161, 16.51], [7.731, 8.488, 22.393], [1.046, 8.487, 23.915], [2.715, 8.507, 20.293], [3.102, 7.335, 18.078], [0.498, 9.372, 13.399], [5.444, 3.337, 18.222], [0.086, 6.989, 12.011], [5.903, 4.64, 13.467], [3.749, 9.504, 15.291], [7.937, 3.311, 18.355], [2.598, 10.297, 18.282], [3.136, 1.692, 15.645], [8.624, 8.965, 12.252], [7.454, 0.036, 14.131], [3.722, 7.409, 15.985], [10.053, 5.758, 16.233], [8.222, 3.403, 12.611], [5.274, 0.83, 15.161], [2.986, 3.64, 14.818], [0.054, 9.891, 18.06], [4.147, 0.787, 13.186], [9.408, 5.139, 13.182], [1.994, 0.116, 14.508], [8.2, 6.717, 16.006], [8.633, 0.068, 16.127]]}, "structure_after_r2SCAN": {"cell_angstrom": [10.5, 10.5, 29.0], "elements": "Si O Si O O O O O O Si O O Si O O O Si O O O Si O O O Si O O O O O Si O Si Si Si Si Si Si O O O O O Si Si O O O Si O O Si O Si Si O O Si O Si O O O O Si O O O O O Si O O Hf O O O O O O O O Hf Hf O Hf O O Hf O O O O O O O O O Hf Hf Hf Hf Hf Hf Hf O Hf O O O O O Hf Hf Hf Hf O O O Hf O O O Hf O O O Hf O O O O O Hf Hf O O O O Hf O Hf O O O O O O Ce O O O O O O Dy O O Dy Ce O O Dy Ce Ce Dy", "tags": "0010100110000100011111110000010100001110001101101101011001100100011011102112212211121121212121122212121112211112112122112222112222121221121212211111111111111111111111", "positions_angstrom": [[4.132, 8.754, 5.783], [2.688, 8.373, 5.081], [9.982, 8.351, 12.522], [7.721, 10.191, 6.144], [9.328, 7.608, 13.819], [3.812, 10.216, 6.391], [1.936, 1.716, 5.901], [4.069, 3.311, 9.896], [3.717, 9.133, 11.817], [5.612, 3.394, 6.495], [0.353, 2.418, 7.991], [10.269, 0.332, 6.497], [8.254, 7.881, 8.318], [9.174, 3.012, 10.151], [8.756, 3.938, 7.753], [3.432, 5.638, 8.201], [9.342, 2.672, 8.584], [2.082, 2.084, 10.732], [2.979, 6.662, 11.878], [6.554, 3.005, 10.707], [3.952, 7.706, 11.13], [5.941, 5.348, 9.797], [7.532, 5.82, 11.867], [1.51, 6.292, 9.9], [0.407, 1.832, 6.453], [3.043, 1.366, 8.171], [9.001, 9.326, 8.301], [4.945, 4.82, 6.071], [0.233, 7.231, 5.402], [1.331, 7.539, 15.431], [9.237, 6.753, 5.841], [3.589, 7.866, 9.566], [8.638, 3.799, 6.126], [2.546, 6.866, 8.826], [3.883, 5.871, 6.646], [1.753, 7.31, 5.928], [1.472, 6.066, 11.569], [7.676, 10.232, 12.252], [4.317, 0.727, 10.336], [9.83, 2.774, 5.626], [2.514, 5.866, 5.751], [5.71, 3.415, 8.099], [5.33, 2.85, 14.423], [2.078, 3.15, 11.986], [7.04, 8.724, 5.925], [7.401, 5.532, 14.602], [3.506, 3.762, 12.534], [8.46, 1.379, 8.107], [5.583, 3.788, 9.636], [8.224, 1.054, 11.503], [4.424, 7.41, 6.671], [0.988, 6.041, 14.913], [5.634, 8.903, 5.121], [6.732, 6.487, 10.654], [8.054, 2.623, 11.278], [9.16, 6.843, 7.464], [8.917, 5.226, 5.413], [3.342, 1.859, 9.71], [7.77, 7.328, 9.742], [3.354, 1.25, 6.602], [6.888, 8.104, 7.446], [1.097, 4.416, 11.51], [7.098, 3.296, 5.83], [4.581, 2.198, 6.091], [8.854, 0.055, 7.257], [1.608, 2.393, 13.368], [6.178, 10.005, 11.681], [1.863, 7.658, 7.548], [1.28, 5.75, 13.396], [5.498, 7.281, 11.352], [4.627, 10.473, 11.73], [8.114, 7.74, 5.178], [8.751, 1.347, 23.281], [6.418, 1.488, 18.042], [7.624, 4.893, 19.717], [5.942, 1.345, 23.332], [8.752, 4.849, 23.279], [10.187, 4.796, 19.485], [1.012, 3.096, 21.52], [3.507, 8.346, 23.282], [7.624, 6.492, 17.753], [-0.168, 6.466, 17.584], [1.026, 8.227, 17.91], [10.046, 10.094, 22.908], [2.348, 1.384, 19.549], [3.747, 3.078, 19.18], [3.502, 1.352, 23.277], [2.374, 4.829, 19.58], [7.379, 1.346, 21.809], [7.645, 8.279, 19.619], [3.543, 6.595, 21.323], [4.864, 1.335, 19.417], [8.758, 8.348, 23.282], [4.9, 4.913, 19.508], [5.135, 6.689, 17.545], [3.499, 4.849, 23.283], [5.941, 4.845, 23.333], [3.537, 3.103, 21.323], [6.334, 4.832, 18.135], [4.796, 6.596, 22.908], [6.344, 8.516, 17.968], [2.131, 4.847, 21.807], [9.117, 3.016, 19.171], [9.058, 6.509, 19.275], [3.812, 6.69, 19.265], [6.262, 3.096, 21.519], [10.049, 6.596, 22.904], [-0.348, 1.09, 18.855], [7.597, 10.196, 17.916], [7.716, 1.43, 19.698], [-0.238, 8.227, 19.558], [8.788, 3.095, 21.325], [1.146, 4.804, 17.938], [1.204, 1.451, 17.545], [7.379, 4.846, 21.808], [3.645, 10.138, 19.12], [8.791, 10.095, 21.324], [0.692, 4.847, 23.33], [7.015, 8.557, 15.986], [9.084, 9.902, 19.22], [0.692, 1.345, 23.336], [5.948, 8.348, 23.334], [6.265, 10.095, 21.516], [4.791, 3.096, 22.906], [6.918, 1.268, 16.101], [5.061, 10.146, 17.5], [6.267, 6.598, 21.522], [4.799, 10.094, 22.907], [1.015, 10.097, 21.52], [3.542, 10.093, 21.325], [-0.016, 3.188, 17.588], [8.792, 6.598, 21.322], [4.388, 5.36, 14.619], [2.134, 8.347, 21.808], [2.128, 1.347, 21.809], [4.88, 8.441, 19.413], [2.485, 3.101, 17.552], [1.018, 6.598, 21.514], [0.394, 0.753, 15.8], [10.042, 3.095, 22.908], [1.906, 5.061, 15.864], [7.384, 8.346, 21.81], [0.699, 8.345, 23.331], [2.374, 8.349, 19.649], [2.484, 6.682, 17.72], [0.606, 9.412, 12.973], [5.174, 3.194, 17.668], [0.03, 7.018, 11.692], [5.971, 4.478, 13.353], [3.722, 9.112, 14.972], [7.683, 3.241, 17.822], [2.108, 10.006, 17.684], [3.209, 1.283, 15.551], [8.719, 9.061, 11.793], [7.566, -0.115, 13.858], [3.619, 7.038, 15.72], [10.037, 5.356, 15.113], [8.206, 3.388, 12.693], [5.282, 0.355, 14.991], [3.184, 3.355, 14.764], [-0.69, 9.142, 17.241], [4.211, 0.727, 13.082], [9.349, 5.25, 12.954], [2.026, -0.131, 14.356], [8.583, 6.986, 15.749], [8.633, 0.005, 15.803]]}, "notes_on_the_results": {"known_limit": "Where our DFT code holds a lanthanide's 4f shell in the core, it uses pslibrary's PAW files with an added f projector. That projector was set by agreement with VASP, so a repeat in VASP isn't wholly independent. "}, "run_times": ["melt and quench of 2 cells with the learned potential PET-MAD, 64 runs (166 atoms): 2,069 to 6,482 s each on 4 vCPUs (AMD EPYC, Intel Xeon).", "r²SCAN relaxation in our DFT code, 128 runs (166 atoms): 449 to 12,205 s each on 16 vCPUs (AMD EPYC, Intel Xeon).", "HSE06 single point in our DFT code, 3 runs (166 atoms): 586 to 864 s each on 16 vCPUs (AMD EPYC, Intel Xeon)."]}